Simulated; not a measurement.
{"property": "energy of a planar fault in a random alloy", "host": "Ag", "host_structure": "fcc", "alloy": "Ag(1−x)In(x) at x = 0.083", "fault": "intrinsic stacking fault on (1 1 1)", "series": ["The intrinsic stacking fault on (1 1 1) in fcc Ag(1−x)In(x)", "The intrinsic stacking fault on (1 1 1) in fcc Ag with a guest on a twelfth of the sites of Ag"], "definition": "The energy is the excess over the same cell before it slips, for each unit of area. It's the mean over six planes, each slipped in turn, with no atoms changing places, and so with no segregation. The alloy is taken as random, in the host's structure, and needn't be stable so.", "method": "r²SCAN, with plane waves and PAW, in a leaning periodic cell of 72 atoms with no vacuum, and one fault in its 14 Å. The cell is a special quasirandom one of our own making, with as many guests in each plane, annealed so that their pairs, and the changes in those on slipping, are near a random alloy's. Its volume and atoms were relaxed. After each slip the atoms and the cell's height relaxed again. The plane waves faded out smoothly about a cutoff of 420 eV, with Gaussian smearing of 0.2 eV, and energies are taken to zero width. It was relaxed on 3×3×2 k-points, and its energy is on 6×6×4. The DFT code's search for lower electronic states ran on each final structure, on the coarser mesh, and included magnetic ones. PBEsol and RPBE repeated every slip as single points on r²SCAN's structures, at 330 and 330 eV. The structures were scaled by 0.988 for PBEsol and 1.026 for RPBE, which brings the pure host to that functional's own volume. There is no spin–orbit coupling, and no vibration or temperature. r²SCAN took 3 such cells, from different seeds, and the energy is their mean. The other methods took the first alone, and add r²SCAN's change from that to the mean. The details below are the first's.", "known_errors": "The changes from the pure host missed their check against six measured alloys, of Cu, Ag, Ni and Ge. All fell, as measured, but five fell too far, and the median error was 91% (19 mJ/m²). In Cu that can take the energy below zero, where the measured ones stay positive. The one semiconductor was GeSi, whose measured change is within its own error. Real alloys needn't be random. Denser k-meshes moved three metallic alloys' energies by about 2 mJ/m² or less, which is up to a third of a small one. Six pure metals in this short cell were within 3 mJ/m² of their own records, which is 16% for Ag. Dilute cells from different seeds can be alike, and then understate the error. ", "fault_energy_mJ_per_m2": {"r2SCAN": 5.7, "PBEsol": 3.2, "RPBE": 3.8}, "agreement": "The methods agree on the sign. They span 2.5, or 59% of their mean size.", "by_cell_r2SCAN_mJ_per_m2": [5.3, 5.3, 6.3], "by_slip_mJ_per_m2": {"r2SCAN": [2.3, -14.0, 5.1, 24.4, 8.1, 6.0], "PBEsol": [-0.2, -23.0, 3.6, 28.5, 4.7, 3.2], "RPBE": [1.0, -13.4, 3.7, 19.8, 6.2, 3.7]}, "standard_deviation_of_single_slips_r2SCAN_mJ_per_m2": 12.3, "at_the_fault_r2SCAN": {"on_the_coarser_mesh_mJ_per_m2": 10.6, "expansion_along_the_normal_ang": 0.02, "bonds_across_a_plane": {"Ag–Ag": {"count": 30.3, "mean_ang": 2.926}, "Ag–In": {"count": 5.3, "mean_ang": 2.936}, "In–In": {"count": 0.3, "mean_ang": 3.038}}}, "before_the_slip_r2SCAN": {"a_ang": 4.133, "a_over_the_host's": 1.0068, "bonds_in_the_cell": {"Ag–Ag": {"count": 362.0, "mean_ang": 2.918}, "Ag–In": {"count": 68.0, "mean_ang": 2.942}, "In–In": {"count": 2.0, "mean_ang": 3.019}}, "mean_bader_charges_e": {"Ag": -0.04, "In": 0.42}, "cell_ang": [[8.767, -5.062, 0.0], [0.0, 10.124, 0.0], [0.0, 0.0, 14.317]], "atoms_ang": ["Ag 1.466 0.887 1.212", "Ag 2.922 3.389 1.199", "Ag 4.390 0.857 1.210", "Ag 5.815 3.390 1.188", "Ag 7.287 0.833 1.178", "In -0.013 8.502 1.122", "Ag 1.479 5.897 1.181", "Ag 2.950 -1.687 1.202", "Ag 4.388 5.912 1.194", "Ag 5.848 -1.683 1.197", "Ag 7.286 -4.180 1.193", "Ag -0.003 3.384 1.189", "Ag 2.926 1.687 3.579", "Ag 4.384 4.219 3.574", "Ag 5.818 1.687 3.579", "Ag 7.281 4.239 3.588", "In -0.002 6.749 3.579", "Ag 1.479 -0.824 3.591", "Ag 2.953 6.749 3.579", "Ag 4.384 -0.844 3.585", "Ag 5.840 -3.375 3.579", "Ag 7.281 -0.865 3.570", "Ag -0.008 1.687 3.579", "Ag 1.479 4.198 3.567", "Ag -0.003 -0.009 5.969", "Ag 1.466 2.488 5.946", "Ag 2.922 -0.014 5.959", "Ag 4.390 2.518 5.949", "Ag 5.815 -0.015 5.971", "Ag 7.287 2.541 5.981", "In -0.013 4.996 6.037", "Ag 1.479 7.601 5.977", "Ag 2.950 5.061 5.956", "Ag 4.388 -2.537 5.965", "Ag 5.848 5.058 5.961", "Ag 7.286 -2.569 5.965", "Ag 1.454 0.818 8.342", "In 2.942 3.367 8.367", "Ag 4.389 0.817 8.344", "Ag 5.860 3.377 8.346", "Ag 7.280 0.840 8.365", "Ag 0.001 8.448 8.339", "Ag 1.480 5.925 8.362", "Ag 2.932 -1.687 8.338", "Ag 4.405 5.921 8.353", "Ag 5.841 -1.702 8.356", "Ag 7.302 -4.233 8.349", "Ag -0.022 3.330 8.393", "Ag 2.922 1.687 10.738", "Ag 4.401 4.231 10.762", "Ag 5.824 1.687 10.738", "Ag 7.290 4.233 10.727", "In -0.005 6.749 10.738", "Ag 1.464 -0.837 10.712", "Ag 2.954 6.749 10.738", "Ag 4.401 -0.856 10.713", "Ag 5.854 -3.375 10.738", "Ag 7.290 -0.859 10.748", "Ag -0.010 1.687 10.738", "Ag 1.464 4.211 10.763", "Ag -0.022 0.045 13.082", "Ag 1.454 2.557 13.133", "In 2.942 0.007 13.108", "Ag 4.389 2.557 13.131", "Ag 5.860 -0.003 13.129", "Ag 7.280 2.535 13.110", "Ag 0.001 5.050 13.136", "Ag 1.480 7.573 13.113", "Ag 2.932 5.061 13.137", "Ag 4.405 -2.547 13.122", "Ag 5.841 5.076 13.119", "Ag 7.302 -2.516 13.126"]}, "run_times": ["r²SCAN relaxation of the perfect crystal, in the DFT code (1 atoms): 11 s on 8 vCPUs (AMD EPYC).", "r²SCAN relaxation and single point of the perfect alloy, in the DFT code, 3 runs (72 atoms): 663 to 1,077 s each on 16 vCPUs (AMD EPYC, Intel Xeon).", "r²SCAN relaxation and single point of the alloy, slipped on one plane, in the DFT code, 18 runs (72 atoms): 561 to 2,960 s each on 16 vCPUs (AMD EPYC, AMD EPYC 9755, Intel Xeon).", "PBEsol search for the perfect crystal's volume, in the DFT code (1 atoms): 5 s on 8 vCPUs (AMD EPYC).", "PBEsol single points on r²SCAN's structures, in the DFT code, 7 runs (72 atoms): 101 to 355 s each on 16 vCPUs (AMD EPYC, AMD EPYC 9R45, Intel Xeon, Intel Xeon 6975P-C).", "RPBE search for the perfect crystal's volume, in the DFT code (1 atoms): 6 s on 8 vCPUs (AMD EPYC).", "RPBE single points on r²SCAN's structures, in the DFT code, 7 runs (72 atoms): 209 to 810 s each on 16 vCPUs (AMD EPYC, Intel Xeon)."]}